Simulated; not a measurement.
{"formula": "Ag2ZnGeS4", "space_group": "I-4", "property": "second-order optical susceptibility", "method": {"name": "r²SCAN perturbation theory to third order, for the electrons at low frequency with the ions held", "program": "The DFT code, with our own scripts for the figures over directions", "known_error": "In our tests on CdTe, ZnGeP₂, GaAs and ZnO, whose gaps in r²SCAN are under 1.5 eV, the largest entries were 1.2, 1.2, 1.35 and 3.2 times those measured with infrared light (ZnO's by Zu et al., arXiv:2304.14532), and a smaller entry was far rougher."}, "notes": ["The response has local fields but no excitons, and keeps r²SCAN's own gap, which is about 1.5 eV on its k-mesh, though a mesh can miss the band edges.", "d is half of χ⁽²⁾, in Voigt's notation with x, y and z along a, b and c. Symmetry, and Kleinman's at low frequency, gives the entries that aren't listed, and all change sign in the inverted crystal.", "A powder's d is Kurtz and Perry's root mean square over orientations, which ignores phase matching. The largest d is a size, without its sign.", "The remaining notes are on the crystal's structure and ground state.", "r²SCAN puts Cu's and Ag's filled d levels too high, so such a compound's gap is typically 0.6 to 1.1 eV too narrow, and can close."], "structure": {"cell": {"a": 5.744, "c": 10.411}, "sites": [["Ag", "2a", 0, 0, 0], ["Ag", "2c", 0, 0.5, 0.25], ["Zn", "2b", 0, 0, 0.5], ["Ge", "2d", 0, 0.5, 0.75], ["S", "8g", 0.2101, 0.2598, 0.6275]], "relaxed_in": "r²SCAN", "starting_structure": "a calculated one from the Materials Project"}, "values": {"powder_d_pm_per_V": 17.3, "largest_d_with_pump_and_harmonic_polarised_alike_pm_per_V": 23.7, "light_polarised_for_that_d": "at θ = 55° from z and φ = 44° from x", "d_pm_per_V": {"d14": 20.5, "d31": 0.71}, "refractive_indices_for_light_polarised": {"across c": 2.564, "along c": 2.511}, "miller_ratio_pm_per_V": 0.105}, "ground_state": {"method": "r²SCAN", "program": "dft", "energy_above_hull_meV_per_atom": 0, "magnetic_order": "none"}, "notes_on_the_results": {"notes": ["Miller's ratio is the powder's d over the cube of the mean linear susceptibility. The run bounds its own numerical error at 0.37 pm/V in an entry of d."]}, "run_times": {"this_property": ["r²SCAN DFPT Raman tensors and χ⁽²⁾ with their ground state (8 atoms, 4×4×4 k-mesh, 8×8×8 k-mesh for the field's response in a reduced basis): 12 min on 16 vCPUs (AMD EPYC)."]}}